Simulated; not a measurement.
{"formula": "MnFeGa", "space_group": "Pnma", "property": "Bader charges", "method": {"name": "r²SCAN, with Bader's analysis of the density", "program": "our DFT code", "known_error": "In our tests on over 100 crystals, our DFT code's and VASP's mean charges of an element differed by 0.01 e in the median, and by about 0.3 e at most, in perchlorates, where our DFT code's match a calculation with all the electrons."}, "notes": ["A Bader charge is not an oxidation state: in a salt it's usually smaller, and in an alloy it also counts how the atoms share the space.", "Our own script averages the atoms' charges, and gives any maximum of the density on a bond between two like atoms of a non-metal or metalloid to those atoms.", "Electrons between the atoms, as in an electride, count as an atom's unless the density has a maximum there.", "The remaining notes are on the crystal's structure and ground state.", "r²SCAN puts the magnetic metals Cr, Fe and Co too low in energy beside many of their compounds, so one that has been made can seem unstable, most of all where that element is among its competing phases.", "r²SCAN can give a metal moments that are too large, or that the real one lacks, and can choose the wrong order.", "r²SCAN's large moments on Mn made several metals' volumes over 5% too large in our tests."], "values": {"mean_charges_e": {"Mn": 0.36, "Fe": -0.05, "Ga": -0.32}, "mean_basin_volumes_Å3": {"Mn": 12.2, "Fe": 12.8, "Ga": 14.6}}, "structure": {"cell": {"a": 4.999, "b": 4.115, "c": 7.698}, "sites": [["Mn", "4c", 0.1133, 0.25, 0.1782], ["Fe", "4c", 0.1366, 0.25, 0.52], ["Ga", "4c", 0.1817, 0.25, 0.8499]], "relaxed_in": "r²SCAN", "starting_structure": "a calculated one from the Open Quantum Materials Database"}, "ground_state": {"method": "r²SCAN", "program": "our DFT code", "energy_above_hull_meV_per_atom": 13, "magnetic_order": "ferromagnetic"}, "run_times": {"this_property": ["Our DFT code, r²SCAN single point with Bader charges (12 atoms, 560 k-points, spin-polarised): 35 s on 16 vCPUs (AMD EPYC)."]}}